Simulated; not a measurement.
{"formula": "C9H3Cl3N4O5", "space_group": "P2_1", "property": "electric field gradients and quadrupole couplings", "method": {"name": "r²SCAN+rVV10", "program": "dft", "known_error": "In our tests on 74 crystals, 83 quadrupole couplings of various elements lay typically 10% from the measured ones, and within 25% four times in five, though small ones can be far off."}, "notes": ["The gradients are for atoms at rest. Vzz is the tensor's principal value of largest size. A coupling is the size of eQVzz/h, for the isotope's tabulated quadrupole moment Q (Stone, IAEA, INDC(NDS)-0833, 2021). A site's number counts its element's sites in the structure's order.", "Our tests had no ²H, and no ¹⁴N in a molecule. Where water or a CH₃, NH₃ or NH₄ group turns, a measured coupling is an average, and can be far smaller.", "The remaining notes are on the crystal's structure and ground state.", "In a crystal of molecules, the gap in r²SCAN+rVV10 was typically 35 to 45% narrower than by G₀W₀ in our tests."], "caution": "Some of these results are doubtful; see the notes after them.", "structure": {"cell": {"a": 5.319, "b": 10.477, "c": 11.17, "beta": 100.88}, "sites": [["C", "2a", 0.0082, 0, 0.4334], ["C", "2a", 0.0072, 0.5596, 0.4576], ["C", "2a", 0.0509, 0.3378, 0.9066], ["C", "2a", 0.0723, 0.7419, 0.0229], ["C", "2a", 0.1705, 0.4587, 0.7821], ["C", "2a", 0.179, 0.5258, 0.6688], ["C", "2a", 0.2009, 0.6438, 0.4452], ["C", "2a", 0.3768, 0.6108, 0.6607], ["C", "2a", 0.3832, 0.6669, 0.5491], ["H", "2a", 0.1613, 0.9335, 0.4279], ["H", "2a", 0.2093, 0.6888, 0.3588], ["H", "2a", 0.4755, 0.1322, 0.2612], ["O", "2a", 0.1705, 0.0843, 0.7457], ["O", "2a", 0.2361, 0.2687, 0.3715], ["O", "2a", 0.2638, 0.3942, 0.965], ["O", "2a", 0.3598, 0.9567, 0.6386], ["O", "2a", 0.3984, 0.2964, 0.5628], ["N", "2a", 0.0179, 0.8727, 0.2059], ["N", "2a", 0.1886, 0.0314, 0.6503], ["N", "2a", 0.3444, 0.4746, 0.8811], ["N", "2a", 0.4016, 0.2511, 0.4618], ["Cl", "2a", 0.1745, 0.8203, 0.8989], ["Cl", "2a", 0.1643, 0.1258, 0.0352], ["Cl", "2a", 0.3337, 0.6701, 0.1196]], "relaxed_in": "r²SCAN+rVV10", "starting_structure": "a measured one from the Crystallography Open Database"}, "values": {"sites": {"C1": {"Vzz_1e21_V_per_m2": 3.7, "asymmetry": 0.22}, "C2": {"Vzz_1e21_V_per_m2": -2.87, "asymmetry": 0.65}, "C3": {"Vzz_1e21_V_per_m2": -2.57, "asymmetry": 0.12}, "C4": {"Vzz_1e21_V_per_m2": -2.12, "asymmetry": 0.19}, "C5": {"Vzz_1e21_V_per_m2": -1.91, "asymmetry": 0.85}, "C6": {"Vzz_1e21_V_per_m2": 2.17, "asymmetry": 0.54}, "C7": {"Vzz_1e21_V_per_m2": 3.76, "asymmetry": 0.34}, "C8": {"Vzz_1e21_V_per_m2": 3.74, "asymmetry": 0.26}, "C9": {"Vzz_1e21_V_per_m2": -2.91, "asymmetry": 0.61}, "H1": {"Vzz_1e21_V_per_m2": 2.81, "asymmetry": 0.02, "isotope": "2H", "quadrupole_coupling_size_MHz": 0.194, "highest_NQR_line_MHz": 0.147}, "H2": {"Vzz_1e21_V_per_m2": 2.73, "asymmetry": 0.02, "isotope": "2H", "quadrupole_coupling_size_MHz": 0.189, "highest_NQR_line_MHz": 0.143}, "H3": {"Vzz_1e21_V_per_m2": 2.78, "asymmetry": 0.03, "isotope": "2H", "quadrupole_coupling_size_MHz": 0.192, "highest_NQR_line_MHz": 0.146}, "O1": {"Vzz_1e21_V_per_m2": -22.5, "asymmetry": 0.6, "isotope": "17O", "quadrupole_coupling_size_MHz": 14.0, "highest_NQR_line_MHz": 3.95}, "O2": {"Vzz_1e21_V_per_m2": -22.5, "asymmetry": 0.6, "isotope": "17O", "quadrupole_coupling_size_MHz": 13.9, "highest_NQR_line_MHz": 3.93}, "O3": {"Vzz_1e21_V_per_m2": 16.9, "asymmetry": 0.17, "isotope": "17O", "quadrupole_coupling_size_MHz": 10.5, "highest_NQR_line_MHz": 3.13}, "O4": {"Vzz_1e21_V_per_m2": -22.3, "asymmetry": 0.65, "isotope": "17O", "quadrupole_coupling_size_MHz": 13.8, "highest_NQR_line_MHz": 3.88}, "O5": {"Vzz_1e21_V_per_m2": -22.4, "asymmetry": 0.64, "isotope": "17O", "quadrupole_coupling_size_MHz": 13.9, "highest_NQR_line_MHz": 3.89}, "N1": {"Vzz_1e21_V_per_m2": -8.16, "asymmetry": 0.05, "isotope": "14N", "quadrupole_coupling_size_MHz": 4.03, "highest_NQR_line_MHz": 3.08}, "N2": {"Vzz_1e21_V_per_m2": -2.19, "asymmetry": 0.04, "isotope": "14N", "quadrupole_coupling_size_MHz": 1.08, "highest_NQR_line_MHz": 0.823}, "N3": {"Vzz_1e21_V_per_m2": 11.8, "asymmetry": 0.79, "isotope": "14N", "quadrupole_coupling_size_MHz": 5.83, "highest_NQR_line_MHz": 5.52}, "N4": {"Vzz_1e21_V_per_m2": -2.22, "asymmetry": 0.02, "isotope": "14N", "quadrupole_coupling_size_MHz": 1.09, "highest_NQR_line_MHz": 0.828}, "Cl1": {"Vzz_1e21_V_per_m2": 40.8, "asymmetry": 0.03, "Vzz_axis": "towards a neighbouring C", "isotope": "35Cl", "quadrupole_coupling_size_MHz": 80.7, "highest_NQR_line_MHz": 40.4}, "Cl2": {"Vzz_1e21_V_per_m2": 40.6, "asymmetry": 0.0, "Vzz_axis": "towards a neighbouring C", "isotope": "35Cl", "quadrupole_coupling_size_MHz": 80.2, "highest_NQR_line_MHz": 40.1}, "Cl3": {"Vzz_1e21_V_per_m2": 41.5, "asymmetry": 0.03, "Vzz_axis": "towards a neighbouring C", "isotope": "35Cl", "quadrupole_coupling_size_MHz": 82.0, "highest_NQR_line_MHz": 41.0}}}, "ground_state": {"method": "r²SCAN+rVV10", "program": "dft", "energy_above_hull_meV_per_atom": 530, "magnetic_order": "none"}, "notes_on_the_results": {"notes": ["By Löwdin's projections, Cl1's p orbital along the axis of Vzz holds 1.21 electrons, and the two across it 1.94 each on average; Cl2's p orbital along the axis of Vzz holds 1.20 electrons, and the two across it 1.94 each on average; Cl3's p orbital along the axis of Vzz holds 1.19 electrons, and the two across it 1.93 each on average. These counts move charge from anions to cations, so they compare only between sites with like neighbours, and to about 0.03 electron. In our tests such counts followed large changes of a gradient, but not always those of about 10%.", "Where the asymmetry is near 1, Vzz's sign and axis say little."]}, "run_times": {"this_property": ["r²SCAN+rVV10 single point with electric field gradients (48 atoms, 72 k-points): 33 s on 16 vCPUs (Intel Xeon).", "r²SCAN+rVV10 single point (48 atoms, 72 k-points): 64 s on 16 vCPUs (Intel Xeon).", "Together these used 26 vCPU-minutes."]}}